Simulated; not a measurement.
{"formula": "CaEuCu2Sb2", "space_group": "P-3m1", "property": "Mössbauer parameters", "of": {"nucleus": "121Sb"}, "method": {"name": "r²SCAN", "program": "dft", "known_error": "In our tests its isomer shifts missed 16 measured ones by 0.5 mm/s on average, and its quadrupole couplings missed 83 measured ones of various elements, three of them Sb's, by 10% in the median."}, "notes": ["The parameters are for atoms at rest. Velocities are for the γ ray of 37.13 keV. The coupling is eQVzz, for the ground level's tabulated quadrupole moment Q of −543 mb (Stone, IAEA, INDC(NDS)-0833, 2021).", "The hyperfine field rests on the calculated magnetic order, leaves out its orbital and dipolar parts, and isn't given as a value. At Sb in Pd₂MnSb it was 15% too large (Phys. Rev. C 13, OSTI 7362589).", "The isomer shift is against InSb, from the density at the nucleus by a straight line that is fitted to the measured shifts of 16 sites. In our tests that line put InSb itself at +0.47 mm/s, and not at zero. How well it ranks similar crystals hasn't been tested.", "Spin–orbit coupling is left out, which can move the gradients at and beside Eu and Sb. In our tests it moved some heavy elements' by next to nothing, and Bi's in Bi₂Se₃ by over half.", "The gradients are those of the magnetic state, whose order, uneven filling of the orbitals or slight distortion can give a site a gradient or an asymmetry that the structure's symmetry forbids.", "The remaining notes are on the crystal's structure and ground state.", "r²SCAN puts Eu's filled 4f levels too high, which narrows the gap of a compound of divalent Eu or closes it, and its volume can be 5% too small.", "r²SCAN can choose the wrong magnetic order in a metal."], "caution": "The crystal's structure or ground state is in some doubt; see the notes after the results.", "values": {"sites": {"Sb": {"isomer_shift_mm_per_s": 2.09, "quadrupole_coupling_mm_per_s": 2.83, "Vzz_1e21_V_per_m2": -6.46, "asymmetry": 0, "Vzz_axis": "along c", "contact_hyperfine_field_T": null}}}, "structure": {"cell": {"a": 4.449, "c": 8.402}, "sites": [["Ca", "1a", 0, 0, 0], ["Eu", "1b", 0, 0, 0.5], ["Cu", "2d", "1/3", "2/3", 0.2446], ["Sb", "2d", "1/3", "2/3", 0.7551]], "relaxed_in": "r²SCAN", "starting_structure": "a calculated one from the Open Quantum Materials Database"}, "ground_state": {"method": "r²SCAN", "program": "dft", "energy_above_hull_meV_per_atom": 0, "magnetic_order": "ferromagnetic", "kind_of_order_is_decided_in_this_method": false}, "notes_on_the_results": {"notes": ["At Sb the calculation gives a contact hyperfine field of −9.4 T, counted as positive along the crystal's net spin moment.", "By Löwdin's projections, Sb's valence shell holds 1.52 s and 4.15 p electrons, of which the p orbital along the axis of Vzz holds 1.45 electrons, and the two across it 1.35 each on average. These counts move charge from anions to cations, so they compare only between sites with like neighbours, and to about 0.03 electron. In our tests an imbalance of under 0.2 electron followed the gradient poorly. In a few test crystals an s electron was worth about −19 mm/s of shift, and a p electron +1.", "The remaining notes are on the crystal's structure and ground state.", "The magnetic order is undecided, since the lowest states are too close to rank with confidence.", "Spin–orbit coupling takes the ground state's density of states at the Fermi level from 0.14 to 0.31 per eV per atom."]}, "run_times": {"this_property": ["r²SCAN single point with electric field gradients, 2 runs (6 atoms, spin-polarised): 48 s (1,568 k-points) and 72 s (3,240 k-points) on 16 vCPUs (Intel Xeon).", "r²SCAN single point (6 atoms, 726 k-points, spin-polarised): 1.8 min on 4 vCPUs (Intel Xeon).", "Together these used 39 vCPU-minutes."]}}